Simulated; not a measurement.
{"molecule": "NiBr", "what": "The cross section and rate for the ionisation of nickel monobromide by electrons, with its polarisability, in the gas", "formula": "BrNi", "about": "Each species is calculated as one molecule in vacuum, in its lowest form found. Molecules are chosen to fill series, and some have never been made.", "series": ["The ions of MBr, in the gas", "The ions of NiX, in the gas"], "method": {"structure": "The lowest form found of the neutral, a doublet, from starts that the learned potential OrbMol-v2 proposed. It was relaxed in ωB97X-D3(BJ), in PySCF.", "cross_section": "The binary-encounter-Bethe (BEB) model of Kim and Rudd (Phys. Rev. A 50, 3954), a formula with no fitted constant, on the binding and kinetic energies of Hartree–Fock orbitals from PySCF 2.15.1. Those are in def2-TZVP. The level with the largest share (77%) of the orbital that ωB97X-D3(BJ)'s ion lacks is moved to ωB97M-V's vertical ionisation energy, as is any that lies above that, and the others keep Hartree–Fock's energies, which are often too deep. The rates depend strongly on those levels, so they're rougher than the peak. It's the total over all the ions that a collision gives, but leaves out excitation followed by autoionisation. Orbitals of like energies are listed together. Atoms beyond Ne have that basis uncontracted, and SBKJC core potentials, after Huo and Kim (Chem. Phys. Lett. 319, 576). Ionisation from those cores is left out.", "on_G₀W₀'s_levels": "The same sum, on ωB97X-D3(BJ)'s orbitals in that basis, with their binding energies from PySCF's G₀W₀ (density-fitted, by analytic continuation), and with no level moved. Each estimates a band of the photoelectron spectrum, without spin–orbit coupling, though beyond about 20 eV a real band often breaks up into satellites. Levels that DFT puts deeper than 40 eV only keep DFT's energies, and are marked so. A level's make-up is Löwdin's, in the free atoms' orbitals. Each spin has levels of its own, which only roughly stand for the ion's multiplets.", "dipole_and_polarisability": "ωB97M-V without its VV10 term, in PySCF, with all electrons in x2c-TZVPPall and diffuse functions. The polarisability is the electronic part alone, from the dipole in small static fields."}, "checks_against_measurements": ["On 1 measured peak cross section of a transition metal's compound, BEB on Hartree–Fock's levels is off by 0.30 Å² (2.0%), but that is too few to judge. BEB on G₀W₀'s levels is off by 9.7%.", "The rates, and the cross sections away from the peak, aren't checked.", "On 23 measured first photoelectron bands of transition metals' compounds (mostly closed shells), G₀W₀ is off by a mean of 0.25 eV (2.6%) and at most 0.7 eV, which passes the limit of 5% that was set beforehand. Their deeper levels aren't checked.", "On 16 measured polarisabilities (of hydrides, halides, three metallocenes and OsO4), ωB97M-V is off by a mean of 0.31 Å³ (3.6%), which passes the limit of 6% that was set beforehand, as do its trends. It had no case like this one, so this counts as unchecked."], "doubts": ["Some of these results are doubtful; see the notes after them."], "vertical_ionisation_energy_eV": {"ωB97M-V": 9.03, "PBE0-D3(BJ)": 8.84, "r²SCAN-D4": 8.57, "B2GP-PLYP-D3(BJ)": 9.57, "CCSD(T)": 9.09}, "Hartree–Fock_orbitals_[binding_eV,kinetic_eV,electrons]": [[9.7, 36.4, 2, "moved to the ionisation energy"], [9.8, 28.1, 2], [9.9, 91.8, 1], [10.4, 44.5, 1], [12.2, 123.5, 1], [13.3, 205.1, 2], [14.3, 195.1, 1], [14.5, 223.2, 3], [15.1, 234.8, 1], [16.6, 239.5, 1], [26.0, 14.4, 2], [83.5, 124.5, 2], [85.9, 125.2, 2], [88.6, 125.9, 2], [130.1, 65.8, 1], [133.4, 66.1, 1]], "BEB_cross_section_Å²": {"10 eV": 0.189, "12 eV": 0.964, "15 eV": 2.13, "20 eV": 3.78, "30 eV": 5.76, "50 eV": 7.33, "70 eV": 7.65, "100 eV": 7.49, "200 eV": 6.24, "500 eV": 3.97, "1000 eV": 2.52}, "its_peak": {"eV": 74, "Å²": 7.65}, "BEB_rate_coefficient_for_Maxwellian_electrons_m³_per_s": {"kT = 2 eV": {"value": 4.3e-16, "with_the_methods'_highest_and_lowest_ionisation_energies": [3.6e-16, 5e-16]}, "kT = 3 eV": {"value": 2.8e-15, "with_the_methods'_highest_and_lowest_ionisation_energies": [2.5e-15, 3.1e-15]}, "kT = 5 eV": {"value": 1.5e-14, "with_the_methods'_highest_and_lowest_ionisation_energies": [1.4e-14, 1.6e-14]}, "kT = 10 eV": {"value": 6.3e-14, "with_the_methods'_highest_and_lowest_ionisation_energies": [6e-14, 6.6e-14]}}, "on_G₀W₀'s_levels": {"G₀W₀_levels_[binding_eV,kinetic_eV,electrons,make-up]": [[9.0, 111.5, 1, "49% Br 4p, 42% Ni 3d"], [9.0, 119.6, 1, "46% Ni 3d, 40% Br 4p"], [9.1, 98.9, 1, "60% Br 4p, 35% Ni 3d"], [9.4, 61.2, 2, "82% Br 4p"], [9.7, 115.5, 1, "43% Ni 3d, 36% Br 4p"], [10.7, 154.6, 2, "68% Ni 3d, 30% Br 4p"], [11.1, 231.7, 1, "99% Ni 3d"], [11.3, 63.9, 1, "69% Br 4p, 25% Ni 3d"], [11.3, 189.0, 2, "82% Ni 3d"], [11.7, 119.5, 1, "50% Ni 3d, 46% Br 4p"], [11.7, 235.5, 1, "99% Ni 3d"], [12.5, 241.1, 1, "100% Ni 3d"], [22.6, 14.6, 2, "94% Br 4s"], [73.2, 124.8, 4, "100% Ni 3p", "DFT's"], [75.4, 125.7, 2, "100% Ni 3p", "DFT's"], [114.8, 65.8, 2, "100% Ni 3s", "DFT's"]], "BEB_cross_section_Å²": {"10 eV": 0.159, "12 eV": 0.737, "15 eV": 1.82, "20 eV": 3.28, "30 eV": 5.27, "50 eV": 7.08, "70 eV": 7.66, "100 eV": 7.79, "200 eV": 6.87, "500 eV": 4.54, "1000 eV": 2.91}, "its_peak": {"eV": 92, "Å²": 7.81}, "BEB_rate_coefficient_for_Maxwellian_electrons_m³_per_s": {"kT = 2 eV": 3.5e-16, "kT = 3 eV": 2.4e-15, "kT = 5 eV": 1.3e-14, "kT = 10 eV": 5.7e-14}, "agreement": "Its first level, at 8.99 eV, is 1% below ωB97M-V's vertical ionisation energy without its spin–orbit shift. Its peak is 2% above that on Hartree–Fock's levels, and its rate at kT = 3 eV is 16% below theirs."}, "in_ωB97M-V": {"dipole_moment_D": 4.94, "mean_polarisability_Å³": 7.5}, "atoms_in_ωB97X-D3(BJ)_Å": "Ni 0.000 0.000 0.000; Br -1.200 -1.832 -0.326", "notes_on_the_results": {"doubts": ["In r²SCAN-D4, NiBr⁺ at the neutral's structure slid away from the electronic state that it started in."]}, "run_times": ["ωB97X-D3(BJ) relaxations of a neutral species, with its vibrations, and its single points in four functionals and with spin–orbit coupling, and its ions at that structure, its Hartree–Fock orbitals and its dipole in small fields, in PySCF (2 atoms): 509 s on 4 vCPUs (AMD EPYC).", "a repeat of a neutral's Hartree–Fock orbitals, in PySCF (2 atoms): 29 s on 16 vCPUs (AMD EPYC).", "ωB97X-D3(BJ) single points of a neutral and its cation, with the neutral's Hartree–Fock orbitals and G0W0 levels, in PySCF (2 atoms): 43 s on 4 vCPUs (Intel Xeon)."]}